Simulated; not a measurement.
{"formula": "ScMgZr2", "space_group": "P4mm", "property": "optical response and colour of a metal", "method": {"name": "r²SCAN", "program": "dft", "known_error": "In our tests on 21 metals, its reflectance near 633 nm missed the measured one by 4 percentage points in the median, but by 19 to 28 in copper, TiN and AuAl₂, and in an earlier test by 38 in VN."}, "notes": ["The spectrum is that of independent particles, without local fields or spin–orbit coupling. The free electrons' damping isn't calculated, but taken as 0.1 eV. The transitions between bands are smeared by 0.1 eV, and their lifetimes, which would smooth peaks and dips, are left out.", "A reflectance is a flat surface's at normal incidence, and the colour is that of its mirror reflection in daylight. They and ε are means over polarisations. The film is free-standing and has that mean ε, and the sunlight is AM1.5G. The sphere is far smaller than the wavelength, and a value for a range is a mean over photon energy. The dip is the lowest clear local minimum from 390 to 750 nm, and its place is only rough.", "The lowest plasmon is taken as the first energy at which ε₁ rises through zero with an ε₂ under 2, or under 5 if that zero is sharp. The strongest peak of energy loss can lie far higher. Over 8 eV ε₁ often grazes zero, so the plasmon can be many eV wide, and another zero could have counted. Its energy hasn't been tested against measurement."], "values": {"unscreened_plasma_energy_of_free_electrons_eV": 2.85, "least_unscreened_plasma_energy_over_polarisations_eV": 1.92, "polarisation_of_plasmon_and_onset": "across c", "lowest_plasmon_eV": 14.5, "interband_onset_eV": null, "reflectance_percent": {"450 nm": 55, "550 nm": 59, "633 nm": 61, "650 nm": 61}, "permittivity_at_633_nm": {"ε1": -6.5, "ε2": 21}, "dip_in_reflectance": {"wavelength_nm": 480, "reflectance_percent": 51}, "interband_ε2": {"0.5 eV": 80, "0.75 eV": 54, "1 eV": 41, "1.25 eV": 35, "1.5 eV": 31, "2 eV": 21, "3 eV": 12, "5 eV": 5.7}, "plasmonic_quality_−ε1/ε2_at_633_nm": 0.31, "colour_CIELAB": {"L*": 81, "a*": 2, "b*": 5, "C*": 5}, "sunlight_absorbed_by_an_opaque_piece_percent": 38, "daylight_through_a_10_nm_film_percent": 26, "width_of_hyperbolic_range_eV": 0.0, "absorption_of_a_small_sphere_in_water_um2_per_um3": {"400 to 700 nm": 17, "700 to 1350 nm": 4.4}, "mean_interband_ε2_from_800_to_2500_nm": 45}, "structure": {"cell": {"a": 3.219, "c": 9.009}, "sites": [["Sc", "1a", 0, 0, 0], ["Mg", "1b", 0.5, 0.5, 0.2545], ["Zr", "1a", 0, 0, 0.5068], ["Zr", "1b", 0.5, 0.5, 0.7543]], "relaxed_in": "r²SCAN", "starting_structure": "a calculated one from the Alexandria database"}, "ground_state": {"method": "r²SCAN", "program": "dft", "energy_above_hull_meV_per_atom": 45, "magnetic_order": "none"}, "notes_on_the_results": {"notes": ["The free electrons' plasma energy is 2.85 eV (3.2 across c and 1.9 along c). The plasmon is given for light polarised across c, where the crystal conducts best. With the transitions between bands, the lowest plasmon lies at 14.50 eV, where that polarisation's ε₁ rises through zero and ε₂, with the free electrons' part, is 0.40.", "Up to 8 eV, the mean ε₂ of the transitions between bands has a local peak of 4.8 at 7.0 eV. For light polarised across c, the ε₂ of the transitions between bands is already over 1 at 0.3 eV, the lowest energy that is looked at, so no onset is given. A clear window, in which it stays under 1 just above the plasmon, is looked for only where the plasmon lies under 5 eV.", "At 633 nm, depending on the polarisation, it reflects 62% across c and 59% along c, a contrast of 4 points by the unrounded values.", "The absorption of a small sphere of it in water has no strong, clear peak between 0.5 and 5 eV, but rises to 91 μm² per μm³ by 5 eV. The sphere's plasmon needs ε₁ near −3.5 and a small ε₂.", "From 0.3 eV, the lowest energy that is looked at, to 1.37 eV, ε₁ is negative for one polarisation and positive for another. But to count as hyperbolic it has to be larger in size than ε₂ in both, and no such range is 0.05 eV wide. Within that stretch it comes nearest at 0.96 eV, where ε is −12 + 43i across c and 10 + 41i along c."]}, "run_times": {"this_property": ["r²SCAN single point with independent-particle optics (4 atoms, 600 k-points, 300-point k-mesh for the optics, 65 bands, k·p interpolation between the k-points): 31 s on 4 vCPUs (AMD EPYC)."]}}